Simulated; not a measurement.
{"formula": "Fr8Sb2Te", "space_group": "Immm", "property": "Mössbauer parameters", "of": {"nucleus": "121Sb"}, "method": {"name": "r²SCAN+rVV10", "program": "dft", "known_error": "In our tests its isomer shifts missed 16 measured ones by 0.5 mm/s on average, and its quadrupole couplings missed 83 measured ones of various elements, three of them Sb's, by 10% in the median."}, "notes": ["The parameters are for atoms at rest. Velocities are for the γ ray of 37.13 keV. The coupling is eQVzz, for the ground level's tabulated quadrupole moment Q of −543 mb (Stone, IAEA, INDC(NDS)-0833, 2021).", "The isomer shift is against InSb, from the density at the nucleus by a straight line that is fitted to the measured shifts of 16 sites. In our tests that line put InSb itself at +0.47 mm/s, and not at zero. How well it ranks similar crystals hasn't been tested.", "Spin–orbit coupling is left out, which can move the gradients at and beside Sb and Te. In our tests it moved some heavy elements' by next to nothing, and Bi's in Bi₂Se₃ by over half.", "The remaining notes are on the crystal's structure and ground state.", "Nearly all the compounds of Fr from which the hull is built are copies of like elements' compounds, so a missing competing phase is likelier than usual.", "Without spin–orbit coupling, a narrow gap in r²SCAN+rVV10 of a compound of Sb, Te, Hg or Tl can be too wide as well as too narrow."], "structure": {"cell": {"a": 6.417, "b": 9.394, "c": 19.251}, "sites": [["Fr", "4g", 0, 0.2763, 0], ["Fr", "4i", 0, 0, 0.1745], ["Fr", "8l", 0, 0.2314, 0.3483], ["Sb", "4j", 0.5, 0, 0.3174], ["Te", "2b", 0, 0.5, 0.5]], "relaxed_in": "r²SCAN+rVV10", "starting_structure": "a guess, made by putting other elements into another crystal's structure, with its cell estimated from like compounds, by learned potentials and a fit to DFT's volumes"}, "values": {"sites": {"Sb": {"isomer_shift_mm_per_s": 0.59, "quadrupole_coupling_mm_per_s": 2.38, "Vzz_1e21_V_per_m2": -5.43, "asymmetry": 0.14, "Vzz_axis": "along a"}}}, "ground_state": {"method": "r²SCAN+rVV10", "program": "dft", "energy_above_hull_meV_per_atom": 0, "magnetic_order": "none"}, "notes_on_the_results": {"notes": ["By Löwdin's projections, Sb's valence shell holds 1.83 s and 4.75 p electrons, of which the p orbital along the axis of Vzz holds 1.60 electrons, and the two across it 1.57 each on average. These counts move charge from anions to cations, so they compare only between sites with like neighbours, and to about 0.03 electron. In our tests an imbalance of under 0.2 electron followed the gradient poorly. In a few test crystals an s electron was worth about −19 mm/s of shift, and a p electron +1."]}, "run_times": {"this_property": ["r²SCAN+rVV10 single point with electric field gradients (11 atoms, 64 k-points): 32 s on 4 vCPUs (AMD EPYC).", "r²SCAN+rVV10 single point (11 atoms, 64 k-points): 42 s on 4 vCPUs (AMD EPYC).", "Together these used 4.9 vCPU-minutes."]}}